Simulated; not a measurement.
{"formula": "BiSiF7", "space_group": "P2_1", "property": "refractive index and optical absorption", "method": {"name": "r²SCAN by independent particles, moved to HSE06's gap, without excitons, local fields, phonons or spin–orbit coupling", "program": "dft", "known_error": "In our tests on 54 crystals with direct gaps over 1.2 eV, it missed the refractive index measured below the gap by 3% on average, while Abbe numbers were about a quarter too high, and absorption near the edge was often only half the measured."}, "notes": ["If p, d or f levels of Bi form a band edge, spin–orbit coupling mixes them, which can brighten a weak or forbidden transition, though not one that parity forbids.", "The onsets share the error of HSE06's gap. In our tests on 56 compounds of Tl, Pb or Bi, HSE06 without spin–orbit coupling missed the measured gap by 0.5 eV on average, and was usually too wide.", "Coordinates of k are in the reciprocal axes of the conventional cell.", "The remaining notes are on the crystal's structure and ground state.", "Without spin–orbit coupling, the gap in r²SCAN of a compound of Pb, Bi or Po can be far wider than the real one, as it is in PbTe and Bi₂Te₃.", "With spin–orbit coupling a gap in r²SCAN is usually too narrow, so it needn't be nearer the real one than the gap without."], "caution": "Some of these results are doubtful; see the notes after them.", "structure": {"cell": {"a": 5.915, "b": 5.185, "c": 7.864, "beta": 100.4}, "sites": [["Bi", "2a", 0.1689, 0, 0.1841], ["Si", "2a", 0.2996, 0.0233, 0.7174], ["F", "2a", 0.0681, 0.8357, 0.7176], ["F", "2a", 0.1031, 0.6301, 0.0387], ["F", "2a", 0.127, 0.2921, 0.7105], ["F", "2a", 0.2535, 0.0156, 0.5013], ["F", "2a", 0.3488, 0.0452, 0.9386], ["F", "2a", 0.4739, 0.7227, 0.2852], ["F", "2a", 0.4752, 0.7674, 0.732]], "relaxed_in": "r²SCAN", "starting_structure": "a guess, made by putting other elements into another crystal's structure, and relaxing or resizing it with learned potentials"}, "values": {"refractive_index_at_long_wavelengths": 1.55, "electronic_permittivity": 2.41, "refractive_index_at_589_nm": 1.57, "refractive_index_at_589_nm_by_polarisation": {"along b": 1.56, "at 35° from a": 1.56, "at 45° from c": 1.58}, "birefringence_at_long_wavelengths": 0.016, "birefringence_at_589_nm": 0.016, "abbe_number": 59, "onset_of_direct_absorption_at_1_per_μm_eV": 7.61, "onset_above_band_gap_eV": 0.51, "onset_of_direct_absorption_at_10_per_μm_eV": 7.65, "direct_absorption_at_589_nm_per_μm": 0, "efficiency_of_an_ideal_solar_cell_0.5_μm_thick_by_direct_absorption_percent": 0.0}, "ground_state": {"method": "r²SCAN", "program": "dft", "energy_above_hull_meV_per_atom": 0, "magnetic_order": "none"}, "notes_on_the_results": {"notes": ["Every transition is moved up by 1.05 eV, which makes the least direct gap 7.61 eV, as in HSE06. The band gap in HSE06 is 7.10 eV, and without phonons nothing is absorbed between the two.", "The transition across r²SCAN's least direct gap, at a point near k = (0, 0.44, 0.42), is weak: its Kane energy 2|p|²/m is 0.76 eV, as a mean over polarisations. The first transition at that point whose mean Kane energy is 1 eV or more lies 0.05 eV higher. But absorption is strong just above that gap, so the transition across the least direct gap doesn't describe the edge.", "The polarisations' onsets lie close together: their spread, from where one reaches 1 per μm to where all do, is 0.01 eV.", "Up to 15 eV, the mean ε₂, smoothed, has a peak of 3.4 at 9.0 eV.", "Spin–orbit coupling, which is left out, narrows the least direct gap by 1.60 eV, and may move the onsets by as much."]}, "run_times": {"this_property": ["HSE06 single point with band energies (18 atoms, 24 k-points, bands at 8 k-points): 39 s on 16 vCPUs (AMD EPYC).", "r²SCAN single point with independent-particle optics, 2 runs (18 atoms, 72 k-points): 34 s (1 k-point for the optics, 40 empty bands) and 9.1 min (60 empty bands) on 4 vCPUs (AMD EPYC).", "Together these used 49 vCPU-minutes."]}}